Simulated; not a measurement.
{"formula": "Sn2TeSe6", "space_group": "C2/m", "property": "point defect", "of": {"defect": "Er on Te's site"}, "method": {"name": "HSE06 supercell at one k-point, with the atoms held where r²SCAN+rVV10 left them after a search in PBEsol, and corrected for its size, with the 4f electrons of Er held in the core, as many as Er³⁺ has", "program": "VASP 6.6.1, with our DFT code for the band gap and the permittivities, and pydefect 0.10.1 for the correction", "known_error": "This sort of defect wasn't checked systematically, but donors' levels deeper than 0.1 eV were 0.3 eV from measured ones on average, and anion vacancies' 0.5 eV; any level at which the 4f shell of Er gains or loses an electron is missing, and so is any charge that needs one."}, "notes": ["Charges from +1 to −1 were calculated, in a supercell of 54 atoms whose images lie 11.6 Å apart. There, at one mean-value k-point, away from Γ, VASP relaxed nine defect structures with PBEsol, and then, with r²SCAN+rVV10, the best at each charge that the defect held. A relaxation stops, often at its first step in the second functional, once it is predicted to gain under 4 meV more in the first or 8 meV in the second, and that gain is counted. One that runs out of steps may have up to 50 meV left. The size correction (after Kumagai and Oba) uses a static permittivity of 9 to 66 by axis.", "The 4f electrons of Er are held in the core, so any band edge, level or trapping that they would bring is left out.", "Only the nearest neighbours are listed, so longer bonds may be left out.", "A shallow level's depth isn't the hybrid's own, since the model takes its mass and permittivity from the study in r²SCAN."], "caution": "The crystal's structure or ground state is in some doubt; see the notes after the results.", "values": {"host_band_gap_eV": 0.59, "stable_charges": [0, -1], "transition_levels": [{"charges": "0/-1", "above_valence_band_eV": 0.01, "below_conduction_band_eV": 0.58, "kind": "shallow acceptor"}]}, "structure": {"cell": {"a": 16.674, "b": 3.864, "c": 7.734, "beta": 103.06}, "sites": [["Sn", "4i", 0.3327, 0, 0.6649], ["Te", "2a", 0, 0, 0], ["Se", "4i", 0.1725, 0, 0.0898], ["Se", "4i", 0.166, 0, 0.5824], ["Se", "4i", 0.5002, 0, 0.7376]], "relaxed_in": "r²SCAN+rVV10", "starting_structure": "a calculated one from the Alexandria database"}, "ground_state": {"method": "r²SCAN+rVV10", "program": "our DFT code", "energy_above_hull_meV_per_atom": 8, "magnetic_order": "none"}, "notes_on_the_results": {"notes": ["VASP then ran HSE06 on two of the defect's structures and on the perfect cell, with the atoms held. Those are the states that were stable in r²SCAN or might become so, and the hybrid hasn't tested any other charge. The valence-band top is the perfect cell's highest level, moved by r²SCAN's step from its k-point to the true top, and the gap of 0.6 eV is HSE06's by our DFT code. These values leave out spin–orbit coupling, which hardly changes the ground state's gap.", "As the Fermi level rises through the gap, the defect's charge goes from 0 to −1. (0/−1) is shallow: no deeper state of its hole was found, and a hydrogen-like model with a calculated band mass of 0.55 free-electron masses binds it by roughly 0.01 eV. No positive state was found to be stable in the gap.", "Counting from the valence-band top, the study from r²SCAN+rVV10's energies, in the same gap, has (0/−1) shallow, about 0.01 eV from the valence-band top by a hydrogen-like model.", "At a charge of −1, it has 6 Se at 2.82 Å, where Te had 6 Se at 2.80 Å.", "The remaining notes are on the crystal's structure and ground state.", "In r²SCAN+rVV10, a gap as narrow as this crystal's is often half the real one, or less."]}, "run_times": {"this_property": ["Our DFT code, r²SCAN single point, 2 runs (9 atoms): 8 s (36 k-points) and 15 s (160 k-points) on 4 vCPUs (AMD EPYC).", "Our DFT code, r²SCAN single point with band energies (9 atoms, 96 k-points, bands at 170 k-points): 19 s on 16 vCPUs (AMD EPYC).", "Our DFT code, r²SCAN single point with band energies (9 atoms, 96 k-points, bands at 53 k-points): 19 s on 4 vCPUs (AMD EPYC).", "Our DFT code, HSE06 single point with band energies (9 atoms, 80 k-points, bands at 6 k-points): 4.0 min on 16 vCPUs (Intel Xeon).", "Our DFT code, r²SCAN single point with band energies (9 atoms, 96 k-points, bands at 4 k-points): 20 s on 4 vCPUs (Intel Xeon).", "Our DFT code, r²SCAN DFPT Γ-point phonons, permittivity and Born charges with their ground state (9 atoms, 96 k-points, 288-point k-mesh for the density and further k-points of its own for the field's response): 4.3 min on 16 vCPUs (Intel Xeon).", "pydefect, finite-size charge corrections, 13 runs: 2 to 3 s each on 4 vCPUs, summing to 32 s.", "Its runs, timed or not, include those on the perfect crystal, and the semilocal search for the defect's structures."]}}